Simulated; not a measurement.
{"formula": "LiTl2GeCl5", "space_group": "Cmc2_1", "property": "relaxed structure and formation energy", "method": {"name": "r²SCAN+rVV10", "program": "our DFT code"}, "notes": ["The values with spin–orbit coupling rest on a further run, with no atom moved. All the others leave it out. In our tests on six compounds, our DFT code and VASP differed by 0.01 eV per atom on average in the coupling's effect on the formation energy.", "The hull is built from a list of measured and predicted phases of these elements, in the same method. Most of those were relaxed by a learned potential and then loosely by DFT, which in a few left the potential's cell as it was.", "Without spin–orbit coupling, which lowers free atoms of Tl, Pb, Bi and Po, the cohesive energy is too high.", "A label such as Tl1 counts that element's sites, in the structure's order.", "The formation energy is relative to bcc Li, hcp Tl, diamond Ge and Cl₂ molecules.", "Our list of phases has no other structure of this formula, so none was compared.", "Without spin–orbit coupling, the gap in r²SCAN+rVV10 of a halide of Tl or Pb is typically about 10% too narrow."], "values": {"formation_energy_eV_per_atom": -1.313, "energy_above_hull_meV_per_atom": 41, "cohesive_energy_eV_per_atom": 3.2, "band_gap_eV": 2.86, "gap_is_direct": false, "least_direct_gap_eV": 3.07, "density_g_per_cm3": 4.69, "volume_Å3_per_atom": 26.19, "magnetic_order": "none", "formation_energy_with_spin_orbit_eV_per_atom": -1.272, "band_gap_with_spin_orbit_eV": 2.79, "least_direct_gap_with_spin_orbit_eV": 3.01, "dimensions_of_bonding": 3, "is_polar": true, "nearest_neighbours_Å": {"Li–Cl": 2.32, "Ge–Cl": 2.39, "Tl–Cl": 3.06}, "neighbours": {"Li": "4 Cl (1 at 2.32, 2 at 2.35 and 1 at 2.54 Å) [LiCl₄ tetrahedron, angles 95 to 118°]", "Tl1": "8 Cl at 3.06 to 3.55 Å", "Tl2": "8 Cl at 3.07 to 3.57 Å", "Ge": "6 Cl at 2.39 to 3.06 Å", "Cl1": "1 Li at 2.32 Å and 4 Tl (2 at 3.06 and 2 at 3.07 Å)", "Cl2": "1 Ge at 2.39 Å and 4 Tl (2 at 3.27 and 2 at 3.37 Å)", "Cl3": "1 Li at 2.54 Å, 2 Ge at 2.74 Å and 3 Tl (1 at 3.55 and 2 at 3.57 Å)", "Cl4": "2 Ge at 2.68 Å (97° apart) and 3 Tl (2 at 3.24 and 1 at 3.29 Å)", "Cl5": "2 Li at 2.35 Å (118° apart), 1 Ge at 3.06 Å and 2 Tl at 3.19 and 3.44 Å"}, "shortest_distances_of_other_pairs_Å": {"Li–Ge": 3.55, "Tl–Ge": 3.91}, "lowest_mixture_of_other_formulas": [{"formula": "TlGeCl3", "space_group": "P2_1/m", "share_of_atoms": 0.556, "formation_energy_eV_per_atom": -1.101, "structure_is_from": "Alexandria"}, {"formula": "LiCl", "space_group": "Fm-3m", "share_of_atoms": 0.222, "formation_energy_eV_per_atom": -2.126, "structure_is_from": "the Materials Project"}, {"formula": "TlCl", "space_group": "Pm-3m", "share_of_atoms": 0.222, "formation_energy_eV_per_atom": -1.214, "structure_is_from": "the Materials Project"}], "energy_above_that_mixture_meV_per_atom": 41}, "structure": {"cell": {"a": 4.023, "b": 18.297, "c": 12.808}, "sites": [["Li", "4a", 0, 0.0601, 0], ["Tl", "4a", 0, 0.3725, 0.1627], ["Tl", "4a", 0, 0.4031, 0.7714], ["Ge", "4a", 0, 0.285, 0.4415], ["Cl", "4a", 0, 0.0019, 0.6576], ["Cl", "4a", 0, 0.1552, 0.4654], ["Cl", "4a", 0, 0.1869, 0.0808], ["Cl", "4a", 0, 0.2249, 0.8044], ["Cl", "4a", 0, 0.4507, 0.4066]], "relaxed_in": "r²SCAN+rVV10", "before_relaxation": {"source": "a calculated one from the Alexandria database", "space_group": "Cmc2_1", "cell": {"a": 4.097, "b": 18.398, "c": 13.66}, "sites": [["Li", "4a", 0, 0.0586, 0], ["Tl", "4a", 0, 0.3683, 0.1427], ["Tl", "4a", 0, 0.4102, 0.7749], ["Ge", "4a", 0, 0.2883, 0.4234], ["Cl", "4a", 0, 0.0018, 0.6529], ["Cl", "4a", 0, 0.1563, 0.4535], ["Cl", "4a", 0, 0.1875, 0.0523], ["Cl", "4a", 0, 0.2231, 0.7912], ["Cl", "4a", 0, 0.4514, 0.4105]]}}, "notes_on_the_results": {"notes": ["DFT reaches this structure both by itself and after a learned potential has taken the relaxation's first steps. No distortion of lower symmetry was looked for, except any that an order of spins or orbitals brings, so the crystal may be unstable against one.", "Through its 4 Cl, Li shares edges with 2 Tl and 2 Ge, and corners with 2 Li (Li–Cl–Li 118°) and 7 Tl. Through its 8 Cl, Tl1 shares faces with 3 Tl and 1 Ge, edges with 3 Tl and 2 Ge, and corners with 5 Li, 4 Tl and 2 Ge. Through its 8 Cl, Tl2 shares faces with 3 Tl, edges with 2 Li, 3 Tl and 3 Ge, and corners with 2 Li, 4 Tl and 3 Ge. Through its 6 Cl, Ge shares a face with 1 Tl, edges with 2 Li, 5 Tl and 2 Ge, and corners with 5 Tl.", "No moments survive from a start with parallel spins.", "The band gap is indirect, from a point near k = (0.35, 1, 0) to Γ. The least direct gap lies at Γ. Here k is in the reciprocal axes of the conventional cell."], "on_the_method": {"known_error": "On compounds with a large volume per atom in our tests, it missed measured formation enthalpies by 0.06 eV per atom and volumes by 1.7% on average. Its competing phases and elements may have used any of our builds. Put on one zero, their energies agreed within 0.13 meV per atom in nine of ten, but about one magnetic run in fifty ended in another state."}}, "run_times": {"relaxation_and_ground_state": ["The learned potential PET-MAD, first guess at the structure, which DFT may not use (18 atoms): 16 s on 4 vCPUs (Intel Xeon).", "Our DFT code, r²SCAN+rVV10 single point, 3 runs (18 atoms, 20 k-points): from 26 s to 31 s (spin-polarised) on 4 vCPUs (Intel Xeon), summing to 87 s.", "Our DFT code, r²SCAN+rVV10 relaxation, 4 runs (18 atoms): from 12 s (80 k-points, 2 steps) to 33 s (20 k-points, 11 steps) on 16 vCPUs, summing to 72 s.", "Our DFT code, r²SCAN+rVV10 single point with band energies (18 atoms, 20 k-points, bands at 48 k-points): 19 s on 16 vCPUs (Intel Xeon).", "Our DFT code, r²SCAN+rVV10 single point with band energies, 2 runs (18 atoms, 20 k-points, bands at 10 k-points): 34 to 39 s each on 4 vCPUs (Intel Xeon).", "Our DFT code, r²SCAN+rVV10+SOC single point with band energies (18 atoms, 20 k-points, bands at 11 k-points): 34 s on 16 vCPUs (Intel Xeon).", "Together these used 45 vCPU-minutes."]}}